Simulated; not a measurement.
{"film": "amorphous ZrSiO₄", "guest": "La", "charge": "+3", "method": "Plane-wave PAW DFT in our DFT code, at Γ, in fixed periodic cells with one added atom of the guest. Many starts were proposed by a learned potential, and r²SCAN found every structure here, with a cutoff of 330 eV, coarse grids and a held total spin. Energies are single points at those structures, with a free spin and the program's search for lower electronic states, in r²SCAN, r²SCAN+rVV10 and PBEsol at 570 eV, and in HSE06 and DD-PBE0 at 510 eV. (The cutoffs are smooth, and the program's warnings quote their upper ends, 10% higher.) Another method may prefer another site, spin or path than r²SCAN's. DD-PBE0 is PBE0 with 1/ε∞ of exact exchange, here 0.3. A full shell with a wide gap was tested for a magnetic state only in r²SCAN. There is no spin–orbit coupling, and no thermal or zero-point term. A cell's highest filled and lowest empty Kohn–Sham levels are given where they lie at the guest, shifted for its images, which can put them outside the gap.", "cells": "The film is modelled by 6 periodic cells, with no surface, which were chosen from 8 for a low energy, a wide gap and few dangling bonds. First the learned potential PET-MAD-S 1.6 quenched them from the melt at a median rate of about 70 K/ps, with springs to keep hot anions from pairing. r²SCAN, in an earlier build of our DFT code, then aged each by keeping whichever of over 100 local disturbances lowered it, and r²SCAN+rVV10 relaxed it to zero stress. This record uses 2 of them.", "check_against_measurements": "This film and charge haven't been checked. In the method's main check, which it missed, singly charged ions' barriers in SiO₂ and As₂Se₃ were about a quarter too low. Six looser comparisons were from 56% too low to 31% too high, and four disputed or doubtful measurements were missed by factors of 2 to 9.", "known_errors": "Cells' barriers scatter by a median 21% of their mean. A missed chain leaves a barrier too high, and a missed site too low. Searched twice as hard from another seed, 11 barriers under 2.8 eV moved by a mean of 7% (37% at worst). Higher ones are usually too high: 11 moved by a mean of 12% (39% at worst), mostly downwards. The RPA, at r²SCAN's structures, differed from 113 full shells' barriers by a mean of 4%, and VASP's r²SCAN from 14 barriers by 1%. In cells four times as large, 9 barriers at charge +1 moved by a mean of 1.4%, and 3 other saddles weren't found again. Real films have rarer and deeper traps, and other defects, than a few small cells do.", "film_alone": {"atoms_in_a_cell": {"O": 72, "Si": 18, "Zr": 18}, "density_g_per_cm3": 3.84, "r²SCAN_permittivity_at_Γ_as_a_median_of_three_cells": {"static": 10.43, "optical": 3.29}, "gap_at_Γ_eV": {"r²SCAN": 4.34, "r²SCAN+rVV10": 4.32, "PBEsol": 3.81, "HSE06": 5.51, "DD-PBE0": 6.78}}, "definitions": "A cell's barrier is the highest top on the lowest chain of hops found that takes the guest from its lowest site to a site at least 10 Å away, and counts from the lowest site. The search, in r²SCAN, pulled the guest from the low sites in many directions, ran elastic bands between some of them, converged the saddles that mattered, and relaxed to both sides of each. The other methods were run only at the first site and r²SCAN's one or two highest tops, so they can miss their own highest. It's that atom's own barrier, with no field and no other defect. The charge is the whole cell's, and the barrier has no correction for its images. The film's strain energy is that of its atoms as they stand, with the guest taken away, over the untouched film. Its lasting change compares the last site with the first, each emptied and relaxed. Two of the film's atoms count as bonded up to 0.33 Å over their covalent radii's sum, unless both are Si, Ge, B or P and they share two or more N, O or C neighbours. A bond is listed as broken or made only if their distance also changes by over 0.5 Å, and a metal's contacts with metals, Si or Ge aren't listed.", "this_charge's_mean_energy_over_the_stablest_at_mid-gap_eV": {"r²SCAN": 0.0, "HSE06": 0.0}, "mean_barrier_eV": {"r²SCAN": 3.22, "r²SCAN+rVV10": 3.22, "PBEsol": 2.89, "HSE06": 3.19, "DD-PBE0": 3.23}, "methods_spread_percent_of_r²SCAN's": 11, "methods_agree_on_the_cells'_order": true, "rates": {"about": "log₁₀ of the rate a second of such a move, from each method's mean barrier, with an assumed prefactor of 10¹³ a second, no field, and the film and the charge unchanged. An error of 0.2 eV is 1.5 powers of ten at 400 °C.", "100 °C": {"r²SCAN": -30.5, "r²SCAN+rVV10": -30.5, "PBEsol": -26.0, "HSE06": -30.1, "DD-PBE0": -30.6, "r²SCAN's_slowest_and_fastest_cells": [-38.6, -22.4]}, "400 °C": {"r²SCAN": -11.1, "r²SCAN+rVV10": -11.1, "PBEsol": -8.6, "HSE06": -10.9, "DD-PBE0": -11.2, "r²SCAN's_slowest_and_fastest_cells": [-15.6, -6.6]}}, "by_cell": {"cell 1": {"search": "4 paths that a learned potential proposed, 190 pulls and 7 bands met 91 sites and 23 converged saddles, in 9,012 force calls, of which the last 4,026 gained little or nothing.", "barrier_eV": {"r²SCAN": 2.62, "r²SCAN+rVV10": 2.64, "PBEsol": 2.22, "HSE06": 2.5, "DD-PBE0": 2.51}, "r²SCAN": {"lowest_site": {"film's_bonds_changed": {"broken": {"Zr–O": 5}, "made": {"Zr–O": 4}}, "neighbours_Å": "O 2.29, O 2.44, O 2.56, O 2.61, O 2.73, O 2.83, O 3.05", "guest's_Bader_charge_e": 2.3, "cell's_moment_μB": 0, "film's_strain_energy_eV": 3.42, "atoms_within_3.6_Å_of_the_guest_xyz": "O 0.78 -1.96 -0.90; O -1.55 1.48 1.16; O -2.37 0.15 -0.97; O 0.15 -0.20 -2.59; O 2.28 0.44 -1.45; O 1.89 -0.37 2.07; O -1.72 -2.36 0.86; Si 1.45 0.68 -2.88; O 2.06 2.63 -0.14; O 0.09 1.26 3.10; Si 0.84 -0.20 3.32; O -0.29 -1.37 3.17; Si -1.33 1.90 2.72"}, "highest_top": {"distance_from_the_lowest_site_Å": 9.9, "film's_bonds_changed_since_then": {"broken": {"Zr–O": 7}, "made": {"Zr–O": 10}}, "neighbours_Å": "O 2.20, O 2.36, O 2.38, O 2.76, O 2.77", "guest's_Bader_charge_e": 2.28, "cell's_moment_μB": 0, "film's_strain_energy_eV": 5.97, "atoms_within_3.6_Å_of_the_guest_xyz": "O -1.42 1.30 -1.07; O 2.04 -0.81 -0.86; O -0.49 -1.84 1.43; O -0.50 -1.03 -2.52; O -1.11 1.99 1.58; Si 0.30 -3.15 0.88; O 1.87 -2.75 0.84; O 1.27 0.69 -3.21; O 1.16 1.81 2.78; O -0.05 -3.50 -0.65; Si 2.85 -2.13 -0.29; Zr 1.63 -1.29 -2.91"}, "hops": [{"top_eV": 2.41, "neighbours_at_the_top_Å": "O 2.28, O 2.30, O 2.37, O 2.41, O 2.61, O 2.72", "next_site_eV": 2.07, "neighbours_there_Å": "O 2.23, O 2.37, O 2.40, O 2.43, O 2.44, O 2.73", "guest_moves_Å": 2.4, "film's_largest_move_Å": 1.5, "lesser_sites_passed": 1}, {"top_eV": 2.38, "neighbours_at_the_top_Å": "O 2.19, O 2.28, O 2.44, O 2.54, O 2.61, O 2.66", "next_site_eV": 0.79, "neighbours_there_Å": "O 2.32, O 2.42, O 2.45, O 2.56, O 2.60, O 2.83, O 3.00", "guest_moves_Å": 2.5, "film's_largest_move_Å": 1.4}, {"top_eV": 2.18, "neighbours_at_the_top_Å": "O 2.19, O 2.31, O 2.34, O 2.45, O 2.89, O 3.30", "next_site_eV": 1.12, "neighbours_there_Å": "O 2.25, O 2.38, O 2.40, O 2.54, O 2.65, O 2.65, O 2.77", "guest_moves_Å": 4.0, "film's_largest_move_Å": 1.1, "lesser_sites_passed": 1}, {"top_eV": 1.83, "neighbours_at_the_top_Å": "O 2.27, O 2.42, O 2.44, O 2.50, O 2.52, O 2.76, O 2.90", "next_site_eV": 1.32, "neighbours_there_Å": "O 2.30, O 2.43, O 2.47, O 2.47, O 2.65, O 2.83, O 3.21", "guest_moves_Å": 1.3, "film's_largest_move_Å": 2.0, "lesser_sites_passed": 1}, {"top_eV": 2.62, "neighbours_at_the_top_Å": "O 2.20, O 2.36, O 2.38, O 2.76, O 2.77", "next_site_eV": 2.36, "neighbours_there_Å": "O 2.37, O 2.38, O 2.44, O 2.51, O 2.85, O 2.86, O 3.14", "guest_moves_Å": 4.1, "film's_largest_move_Å": 0.4}], "film's_bonds_changed_at_the_end": {"broken": {"Zr–O": 7}, "made": {"Zr–O": 8}}, "lasting_change_in_the_film_eV": -0.02}}, "cell 2": {"search": "6 paths that a learned potential proposed, 207 pulls and 7 bands met 84 sites and 28 converged saddles, in 8,891 force calls, of which the last 4,809 gained little or nothing.", "barrier_eV": {"r²SCAN": 3.82, "r²SCAN+rVV10": 3.8, "PBEsol": 3.55, "HSE06": 3.89, "DD-PBE0": 3.95}, "r²SCAN": {"lowest_site": {"film's_bonds_changed": {"broken": {"Zr–O": 5}, "made": {"Zr–O": 5}}, "neighbours_Å": "O 2.33, O 2.44, O 2.50, O 2.51, O 2.53, O 2.53", "guest's_Bader_charge_e": 2.3, "cell's_moment_μB": 0, "film's_strain_energy_eV": 3.48, "atoms_within_3.6_Å_of_the_guest_xyz": "O -1.98 -1.16 -0.42; O 1.16 -1.24 -1.75; O -0.33 2.03 1.43; O 1.85 0.30 1.66; O -1.40 1.29 -1.66; O -0.04 -1.38 2.12; Si 2.20 -0.26 -2.56; Zr 0.58 0.25 3.38; O 0.25 3.41 -0.68; Zr -2.59 -0.25 -2.33; O 1.24 0.88 -3.21; Si 0.27 3.45 0.91"}, "highest_top": {"distance_from_the_lowest_site_Å": 8.7, "film's_bonds_changed_since_then": {"broken": {"Zr–O": 4}, "made": {"Zr–O": 3}}, "neighbours_Å": "O 2.21, O 2.35, O 2.38, O 2.47, O 2.62, O 3.00, O 3.00", "guest's_Bader_charge_e": 2.23, "cell's_moment_μB": 0, "film's_strain_energy_eV": 4.58, "atoms_within_3.6_Å_of_the_guest_xyz": "O 0.43 -0.17 -2.16; O -2.18 0.65 0.56; O 0.94 -0.57 2.11; O 0.82 -2.31 -0.35; O 1.32 1.86 1.30; Si 0.86 0.97 2.63; O -1.29 -1.91 -1.92; O -0.79 1.14 2.67; Si -0.97 -0.61 -2.86; O -2.05 0.50 -2.40; Si -2.27 0.55 2.18; O 2.81 -0.72 -1.58; Si -0.31 -3.06 -1.25; Zr 2.89 -2.00 0.10; O 3.40 -0.35 1.10"}, "hops": [{"top_eV": 2.48, "neighbours_at_the_top_Å": "O 2.19, O 2.40, O 2.65, O 2.77, O 2.83", "next_site_eV": 2.09, "neighbours_there_Å": "O 2.35, O 2.53, O 2.54, O 2.55, O 2.60, O 2.61, O 3.11", "guest_moves_Å": 5.0, "film's_largest_move_Å": 1.0, "lesser_sites_passed": 3}, {"top_eV": 2.74, "neighbours_at_the_top_Å": "O 2.35, O 2.45, O 2.49, O 2.83, O 2.93, O 2.94, O 3.13", "next_site_eV": 1.47, "neighbours_there_Å": "O 2.29, O 2.55, O 2.59, O 2.62, O 2.62, O 2.75, O 2.77, O 3.10", "guest_moves_Å": 2.8, "film's_largest_move_Å": 1.0}, {"top_eV": 1.7, "neighbours_at_the_top_Å": "O 2.33, O 2.47, O 2.52, O 2.57, O 2.69, O 2.78, O 2.96", "next_site_eV": 1.39, "neighbours_there_Å": "O 2.36, O 2.48, O 2.50, O 2.55, O 2.61, O 2.83, O 3.01, O 3.15", "guest_moves_Å": 0.5, "film's_largest_move_Å": 0.8}, {"top_eV": 3.82, "neighbours_at_the_top_Å": "O 2.21, O 2.35, O 2.38, O 2.47, O 2.62, O 3.00, O 3.00", "next_site_eV": 1.01, "neighbours_there_Å": "O 2.32, O 2.50, O 2.51, O 2.53, O 2.66, O 2.71, O 2.73, O 2.96", "guest_moves_Å": 4.9, "film's_largest_move_Å": 0.6}], "film's_bonds_changed_at_the_end": {"broken": {"Zr–O": 1}}, "lasting_change_in_the_film_eV": 0.0}}}, "run_times": ["further relaxations at one charge, in r²SCAN at the searches' cutoff, in our DFT code, 2 runs (109 atoms): 1,604 to 3,072 s each on 8 vCPUs (Intel Xeon).", "a stretch of the search for hops, in r²SCAN at the searches' cutoff, in our DFT code, 6 runs (109 atoms): 1,406 to 8,762 s each on 16 vCPUs (AMD EPYC 9755, Intel Xeon).", "searches for saddles and their ends with a learned potential, and not DFT, 4 runs (109 atoms): 689 to 1,097 s each on one shared H100.", "saddles from proposed paths, in r²SCAN at the searches' cutoff, in our DFT code, 2 runs (109 atoms): 1,741 to 1,909 s each on 8 vCPUs (AMD EPYC, AMD EPYC 9755).", "single points in r²SCAN, with the search for lower states, in our DFT code, 8 runs (108 to 109 atoms): 126 to 450 s each on 8 vCPUs (AMD EPYC 9755).", "single points in r²SCAN, then r²SCAN+rVV10, then PBEsol, with the search for lower states, in our DFT code, 4 runs (109 atoms): 115 to 154 s each on 8 vCPUs (AMD EPYC 9755).", "single points in HSE06, then DD-PBE0, with the search for lower states, in our DFT code, 4 runs (109 atoms): 17 to 19 s each on one H100.", "relaxations of the film with the guest taken out, in r²SCAN at the searches' cutoff, in our DFT code, 2 runs (108 atoms): 193 to 323 s each on 4 vCPUs (AMD EPYC 9755)."]}